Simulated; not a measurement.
{"formula": "WRu3", "space_group": "I4/mmm", "property": "optical response and colour of a metal", "method": {"name": "r²SCAN", "program": "dft", "known_error": "In our tests on 21 metals, its reflectance near 633 nm missed the measured one by 4 percentage points in the median, but by 19 to 28 in copper, TiN and AuAl₂, and in an earlier test by 38 in VN."}, "notes": ["The spectrum is that of independent particles, without local fields or spin–orbit coupling. The free electrons' damping isn't calculated, but taken as 0.1 eV. The transitions between bands are smeared by 0.1 eV, and their lifetimes, which would smooth peaks and dips, are left out.", "A reflectance is a flat surface's at normal incidence, and the colour is that of its mirror reflection in daylight. They and ε are means over polarisations. The film is free-standing and has that mean ε, and the sunlight is AM1.5G. The sphere is far smaller than the wavelength, and a value for a range is a mean over photon energy. The dip is the lowest clear local minimum from 390 to 750 nm, and its place is only rough.", "The lowest plasmon is taken as the first energy at which ε₁ rises through zero with an ε₂ under 2, or under 5 if that zero is sharp. The strongest peak of energy loss can lie far higher. Over 8 eV ε₁ often grazes zero, so the plasmon can be many eV wide, and another zero could have counted. Its energy hasn't been tested against measurement."], "caution": "The crystal's structure or ground state is in some doubt; see the notes after the results.", "structure": {"cell": {"a": 3.829, "c": 7.698}, "sites": [["W", "2a", 0, 0, 0], ["Ru", "2b", 0, 0, 0.5], ["Ru", "4d", 0, 0.5, 0.25]], "relaxed_in": "r²SCAN", "starting_structure": "a calculated one from the Open Quantum Materials Database"}, "values": {"unscreened_plasma_energy_of_free_electrons_eV": 6.93, "least_unscreened_plasma_energy_over_polarisations_eV": 6.83, "polarisation_of_plasmon_and_onset": "none, as they are those of the mean ε", "lowest_plasmon_eV": 10.33, "interband_onset_eV": null, "reflectance_percent": {"450 nm": 61, "550 nm": 69, "633 nm": 72, "650 nm": 72}, "permittivity_at_633_nm": {"ε1": -17, "ε2": 38}, "dip_in_reflectance": {"wavelength_nm": 420, "reflectance_percent": 60}, "interband_ε2": {"0.5 eV": 124, "0.75 eV": 110, "1 eV": 74, "1.25 eV": 49, "1.5 eV": 52, "2 eV": 36, "3 eV": 28, "5 eV": 10}, "plasmonic_quality_−ε1/ε2_at_633_nm": 0.44, "colour_CIELAB": {"L*": 86, "a*": 0, "b*": 6, "C*": 6}, "sunlight_absorbed_by_an_opaque_piece_percent": 27, "daylight_through_a_10_nm_film_percent": 11, "width_of_hyperbolic_range_eV": 0.0, "absorption_of_a_small_sphere_in_water_um2_per_um3": {"400 to 700 nm": 8.5, "700 to 1350 nm": 2.3}, "mean_interband_ε2_from_800_to_2500_nm": 79}, "ground_state": {"method": "r²SCAN", "program": "dft", "energy_above_hull_meV_per_atom": 80, "magnetic_order": "none"}, "notes_on_the_results": {"notes": ["The free electrons' plasma energy is 6.93 eV (6.8 across c and 7.1 along c). With the transitions between bands, the lowest plasmon lies at 10.33 eV, where the mean ε₁ rises through zero and ε₂, with the free electrons' part, is 1.4.", "The mean ε₂ of the transitions between bands is already over 1 at 0.3 eV, the lowest energy that is looked at, so no onset is given. A clear window, in which it stays under 1 just above the plasmon, is looked for only where the plasmon lies under 5 eV.", "At 633 nm, depending on the polarisation, it reflects 71% across c and 75% along c, a contrast of 5 points by the unrounded values.", "The absorption of a small sphere of it in water has no strong, clear peak between 0.5 and 5 eV, but rises to 34 μm² per μm³ by 5 eV. The sphere's plasmon needs ε₁ near −3.5 and a small ε₂.", "From 2.91 eV to 3.01 eV, ε₁ is negative for one polarisation and positive for another. But to count as hyperbolic it has to be larger in size than ε₂ in both, and no such range is 0.05 eV wide. Within that stretch it comes nearest at 2.96 eV, where ε is −3.7 + 27i across c and 0.31 + 28i along c.", "The remaining notes are on the crystal's structure and ground state.", "The crystal lies 80 meV per atom above another structure of this formula, one from the Materials Project in space group P6_3/mmc."]}, "run_times": {"this_property": ["r²SCAN single point with independent-particle optics (4 atoms, 1,024 k-points, 71 bands, k·p interpolation between the k-points): 54 s on 4 vCPUs (AMD EPYC)."]}}